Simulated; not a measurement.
{"subject": "Diffusion of one Cr adatom at an A step (with a square microfacet) of Re(0001)", "series": ["Adatoms at an A step (with a square microfacet) of Re(0001), in which the adatom changes", "Cr adatoms at an A step (with a square microfacet) of metals' close-packed faces, in which the substrate's metal changes"], "substrate": "The cell has Re₁₀₈ and one adatom, in 8.25 × 19.58 Å at 90°, and is 24.9 Å high. It was cut from the hcp crystal (a = 2.752 Å in r²SCAN+rVV10, and r²SCAN+rVV10's c/a of 1.618), with close-packed rows along x, and its lowest 54 atoms are held. The slab is the vicinal (1 0 -1 8) face, whose straight steps have no kinks and lie only four or five rows apart. The clean slab was relaxed in each semilocal method, also from one random shake, which found nothing lower by over 0.02 eV. No other reconstruction was tried, whatever the real face does.", "method": {"r²SCAN+rVV10": "Plane-wave PAW in the DFT code, with a cutoff of 510 eV (the middle of a smooth one), 4 × 2 k-points shifted off Γ, Gaussian smearing of 0.15 eV extrapolated to zero, and a dipole correction. Spin is collinear, with a free moment. Each site and saddle is converged to 0.03 eV/Å on DFT's own forces, and each saddle's DFT curvature along its path is negative or nearly zero, unless a doubt says otherwise. Forces had an SCF tolerance of 1e-6 eV an atom, which is looser than the default. Each energy had the default, and the program's search for lower electronic states.", "PBEsol": "Converged in the same way at its own lattice constant (-0.0%), with a cutoff of 420 eV. Its points began at r²SCAN+rVV10's, and it had no search of its own for other sites or paths.", "RPBE": "Converged in the same way at its own lattice constant (+1.2%), with a cutoff of 420 eV. Its points began at r²SCAN+rVV10's, and it had no search of its own for other sites or paths.", "search": "The learned potential PET-OMat-S v1.0.0 and then PET-MAD-S v1.6.0, corrected to this case's 223 r²SCAN+rVV10 points, proposed the structures. From 17 unlike places it found 5 sites and traced 4 paths between sites, and 5 exchanges with one surface atom, of which DFT followed the lowest if it came within about 0.6 eV of the hops. Every energy here is DFT's, but which sites a saddle joins, and the stability of each point in other directions, rest on that corrected potential. An exchange that DFT didn't follow can still end far below the adatom's lowest site.", "left_out": "The energies have no zero-point or thermal part, and no spin–orbit coupling. The cell is neutral, and the surface has no defects but those named."}, "known_errors": ["Against 5 measured barriers along steps, r²SCAN+rVV10's median error is 35% (0.27 eV), and against 10 measured Ehrlich–Schwoebel barriers it is 0.15 eV (120% of their mean size), with 0.68 eV the worst. PBEsol's are 39% and 136%, and RPBE's 30% and 98%. Always guessing the median measured value would err by 18% and 0.05 eV (44%), so both miss our marks. It was noticed afterwards that one measured descent probably counts from a trap at the step's brink. Counted so, r²SCAN+rVV10's median error falls to 0.10 eV (85%), which still misses. Real steps have kinks, at which descent can be easier. On flat faces, mostly of metals, r²SCAN+rVV10's barriers have a median error of 26% against 87 measurements, which misses our mark of 20%.", "Against 26 measured adsorption energies of metal atoms, nearly all on metals, r²SCAN+rVV10's median error is 26% (0.53 eV; always guessing the measured median gives 15%), and it binds too strongly in 21. That misses our mark of 10%.", "A harder search from other starts, begun on another potential, was made for 7 random cases of this sort (1 slower one had not ended, and may do worse). It changed none of 27 barriers by over 0.03 eV, and 1 more had a value in only one of the searches. Rearranged structures are only met by chance, and it met one over 0.1 eV below the usual search's lowest in none of those cases.", "In 4 random cases at steps, one more layer with a finer k-mesh and more vacuum changed barriers by a mean of 0.02 eV (4% of their mean size) and at most 0.05 eV, and adsorption energies by a mean of 0.01 eV (1% or less of their mean size) and at most 0.01 eV. It changed one case's Ehrlich–Schwoebel barriers by more, from +0.09 to -0.06 eV by a hop, and from -0.07 to -0.16 by exchange. Wider terraces weren't tried. "], "meanings": "An adsorption energy is from the clean slab and the free atom, and is negative where the atom binds. The terrace's hop runs along the step, between the first and second rows behind the edge's own. A barrier for descending counts from the lowest site at the brink, or from the terrace's if the brink has none. An Ehrlich–Schwoebel barrier is the descent's saddle less that of the terrace's hop. In an exchange the adatom takes the place of an atom of the edge, and pushes it out to the step's foot. Exchange on the terrace and along the foot isn't covered, though on some (100) faces it is the terrace's easier move.", "energies_eV": {"barrier for hopping on the terrace": {"r²SCAN+rVV10": 0.105, "PBEsol": 0.365, "RPBE": 0.129}, "barrier for hopping along the step's foot": {"r²SCAN+rVV10": 0.465, "PBEsol": 0.765, "RPBE": 0.506}, "barrier for descending by a hop": {"r²SCAN+rVV10": 0.352, "PBEsol": 0.741, "RPBE": 0.374}, "Ehrlich–Schwoebel barrier, by a hop": {"r²SCAN+rVV10": 0.445, "PBEsol": 0.462, "RPBE": 0.354}, "energy at the step's foot, from the terrace": {"r²SCAN+rVV10": -0.893, "PBEsol": -1.014, "RPBE": -0.848}, "adsorption energy at the step's foot": {"r²SCAN+rVV10": -3.881, "PBEsol": -4.626, "RPBE": -3.484}}, "agreement_between_methods": ["The barrier for hopping along the step's foot spans 0.300 eV among these 3 methods, or 52% of their mean size.", "The adsorption energy at the step's foot spans 1.142 eV among these 3 methods, or 29% of their mean size.", "They agree on the sign of each energy that more than one of them gives."], "rates_per_second": {"about": "At 25, 100, 250 and 400 °C, for crossing one copy of that saddle from the site that its barrier counts from, by transition-state theory with no tunnelling or recrossing. Every method takes r²SCAN+rVV10's prefactors, which treat the adatom alone, on a held slab, as a quantum harmonic oscillator. The prefactors haven't been checked against measurements, and an error of 0.1 eV in a barrier changes a rate 49-fold at 25 °C and 5.6-fold at 400 °C.", "hopping on the terrace": {"prefactor": "1.9e12, 1.9e12, 1.9e12, 1.9e12 (from vibrations of 2.4, 2.6 and 5.1 THz at the site, and 3.1 and 5.2 THz across the saddle)", "note": "The barrier is under 3 kT from 250 °C in r²SCAN+rVV10 and RPBE. The motion is then no longer by separate hops, and the rate is only a scale.", "r²SCAN+rVV10": "3.2e10, 7.3e10, 1.9e11, 3.1e11", "PBEsol": "1.3e6, 2.2e7, 5.8e8, 3.5e9", "RPBE": "1.3e10, 3.4e10, 1.1e11, 2.1e11", "fastest_over_slowest": "2.5e4, 3.2e3, 3.2e2, 88"}, "hopping along the step's foot": {"prefactor": "4.5e12, 4.5e12, 4.4e12, 4.4e12 (from vibrations of 3.7, 4.0 and 5.1 THz at the site, and 3.2 and 5.3 THz across the saddle)", "r²SCAN+rVV10": "6.2e4, 2.3e6, 1.5e8, 1.5e9", "PBEsol": "5.3e-1, 2.1e2, 1.9e5, 8.3e6", "RPBE": "1.3e4, 6.6e5, 5.9e7, 7.2e8", "fastest_over_slowest": "1.2e5, 1.1e4, 7.8e2, 1.8e2"}, "descending by a hop": {"prefactor": "1.7e12, 1.7e12, 1.7e12, 1.7e12 (from vibrations of 2.1, 2.6 and 4.8 THz at the site, and 3.3 and 4.9 THz across the saddle)", "r²SCAN+rVV10": "1.9e6, 2.9e7, 6.7e8, 3.8e9", "PBEsol": "4.9e-1, 1.6e2, 1.2e5, 4.7e6", "RPBE": "7.9e5, 1.5e7, 4.1e8, 2.6e9", "fastest_over_slowest": "3.8e6, 1.8e5, 5.6e3, 8.2e2"}}, "sites_and_saddles_in_r²SCAN+rVV10": {"terrace site": {"nearest_neighbours_A": "1 Re at 2.63, 2 Re at 2.64", "distance_beyond_the_edge's_row_A": -3.12, "height_over_the_edge's_row_A": 2.19, "most_displaced_atom_of_the_slab": "Re, by 0.06 Å", "adatom's_Bader_charge_e": 0.5, "adatom's_Hirshfeld_moment_muB": 4.1, "cell's_moment_muB": 3.66, "change_in_the_work_function_eV": -0.44, "atoms_around_the_adatom_A": "Cr 0.00 0.00 0.00; Re 0.00 -1.13 -2.38; Re -1.41 1.25 -1.85; Re 1.41 1.25 -1.85; Re 0.00 3.51 -1.43; Re -2.75 -1.07 -2.39; Re 2.75 -1.07 -2.39; Re 0.00 0.91 -4.05"}, "saddle on the terrace": {"energy_over_the_terrace_site_eV": 0.105, "nearest_neighbours_A": "1 Re at 2.56, 1 Re at 2.57", "distance_beyond_the_edge's_row_A": -3.55, "height_over_the_edge's_row_A": 2.23, "most_displaced_atom_of_the_slab": "Re, by 0.08 Å", "adatom's_Bader_charge_e": 0.51, "adatom's_Hirshfeld_moment_muB": 4.19, "cell's_moment_muB": 3.97, "change_in_the_work_function_eV": -0.43, "adatom's_rough_share_of_the_motion_along_the_path": 0.98, "atoms_around_the_adatom_A": "Cr 0.00 0.00 0.00; Re 0.61 1.72 -1.79; Re -0.84 -0.70 -2.33; Re 1.94 -0.65 -2.30; Re -2.16 1.64 -1.81; Re 3.34 1.66 -1.85; Re 0.58 -2.97 -2.91"}, "site at the brink": {"energy_over_the_terrace_site_eV": 0.198, "nearest_neighbours_A": "1 Re at 2.61, 2 Re at 2.68", "distance_beyond_the_edge's_row_A": -0.79, "height_over_the_edge's_row_A": 2.15, "most_displaced_atom_of_the_slab": "Re, by 0.07 Å", "adatom's_Bader_charge_e": 0.45, "adatom's_Hirshfeld_moment_muB": 4.18, "cell's_moment_muB": 4.05, "change_in_the_work_function_eV": -0.39, "atoms_around_the_adatom_A": "Cr 0.00 0.00 0.00; Re 0.00 -1.11 -2.36; Re 1.43 1.26 -1.88; Re -1.43 1.26 -1.88; Re 2.74 -1.03 -2.37; Re -2.74 -1.03 -2.37; Re 0.00 0.95 -4.04"}, "saddle of the descent by a hop": {"energy_over_the_terrace_site_eV": 0.55, "nearest_neighbours_A": "2 Re at 2.55", "distance_beyond_the_edge's_row_A": 0.72, "height_over_the_edge's_row_A": 2.0, "most_displaced_atom_of_the_slab": "Re, by 0.12 Å", "adatom's_Bader_charge_e": 0.41, "adatom's_Hirshfeld_moment_muB": 4.2, "cell's_moment_muB": 3.36, "change_in_the_work_function_eV": -0.38, "adatom's_rough_share_of_the_motion_along_the_path": 0.97, "atoms_around_the_adatom_A": "Cr 0.00 0.00 0.00; Re 1.45 -0.33 -2.07; Re -1.45 -0.33 -2.07; Re 0.00 -2.56 -2.55; Re 0.00 -0.54 -4.26; Re -1.39 1.80 -3.67; Re 1.39 1.80 -3.67"}, "site at the step's foot": {"energy_over_the_terrace_site_eV": -0.893, "nearest_neighbours_A": "2 Re at 2.66, 2 Re at 2.72, 1 Re at 2.82", "distance_beyond_the_edge's_row_A": 2.33, "height_over_the_edge's_row_A": 0.16, "most_displaced_atom_of_the_slab": "Re, by 0.06 Å", "adatom's_Bader_charge_e": 0.58, "adatom's_Hirshfeld_moment_muB": 3.72, "cell's_moment_muB": 3.18, "change_in_the_work_function_eV": -0.16, "atoms_around_the_adatom_A": "Cr 0.00 0.00 0.00; Re -1.44 -0.18 -2.23; Re 1.44 -0.18 -2.23; Re 1.38 -2.25 -0.65; Re -1.38 -2.25 -0.65; Re 0.00 2.15 -1.83; Re 0.00 -2.51 -2.83; Re 2.74 2.16 -1.87; Re -2.74 2.16 -1.87"}, "saddle along the step's foot": {"energy_over_the_terrace_site_eV": -0.429, "nearest_neighbours_A": "1 Re at 2.51, 1 Re at 2.62, 2 Re at 2.99", "distance_beyond_the_edge's_row_A": 2.57, "height_over_the_edge's_row_A": 0.14, "most_displaced_atom_of_the_slab": "Re, by 0.19 Å", "adatom's_Bader_charge_e": 0.6, "adatom's_Hirshfeld_moment_muB": 3.92, "cell's_moment_muB": 3.33, "change_in_the_work_function_eV": -0.16, "adatom's_rough_share_of_the_motion_along_the_path": 0.96, "atoms_around_the_adatom_A": "Cr 0.00 0.00 0.00; Re 0.00 -0.43 -2.47; Re 0.00 -2.53 -0.67; Re 1.37 1.89 -1.86; Re -1.37 1.89 -1.86; Re 2.76 -0.40 -2.25; Re -2.76 -0.40 -2.25; Re 2.72 -2.45 -0.71; Re -2.72 -2.45 -0.71"}}, "clean_surface": {"work_function_eV": {"r²SCAN+rVV10": 4.76, "PBEsol": 4.76, "RPBE": 4.5}}, "free_atom": {"moment_muB": {"r²SCAN+rVV10": 6.0, "PBEsol": 6.0, "RPBE": 6.0}}, "notes_on_the_results": {"doubts": ["The methods give the adatom unlike spins at its lowest site, with 3.7 μB in r²SCAN+rVV10, 0.0 μB in PBEsol and 3.2 μB in RPBE."]}, "run_times": ["r²SCAN+rVV10 relaxation of a bulk metal in the DFT code (2 atoms): 15 s on 8 vCPUs (AMD EPYC).", "r²SCAN+rVV10 relaxation of a clean slab (108 atoms): 1,430 s on 16 vCPUs (Intel Xeon).", "search for sites and paths on the learned potential PET-OMat-S v1.0.0 (109 atoms): 278 s on 8 vCPUs (AMD EPYC).", "r²SCAN+rVV10 single points that steer the search in the DFT code, 11 runs (109 atoms): 18 to 29 s each on one H100.", "search for sites and paths on the learned potential PET-OMat-S v1.0.0, corrected to the DFT points so far, 7 runs (109 atoms): 348 to 5,618 s each on 8 vCPUs (AMD EPYC, Intel Xeon).", "r²SCAN+rVV10 points that settle a minimum, and its search for lower states, in the DFT code, 12 runs (109 atoms): 67 to 285 s each on one H100.", "r²SCAN+rVV10 points that settle a saddle, and its search for lower states, in the DFT code, 11 runs (109 atoms): 50 to 478 s each on one H100.", "search for sites and paths on the learned potential PET-OMat-S v1.0.0, corrected to the DFT points so far (109 atoms): 2,559 s on 16 vCPUs (AMD EPYC).", "search for sites and paths on the learned potential PET-MAD-S v1.6.0, corrected to the DFT points so far, 2 runs (109 atoms): 417 to 586 s each on 8 vCPUs (AMD EPYC).", "r²SCAN+rVV10 single point of a clean slab, with the search for lower states, in the DFT code (108 atoms): 1,599 s on 16 vCPUs (AMD EPYC).", "r²SCAN+rVV10 states of a free atom in the DFT code (1 atoms): 31 s on 8 vCPUs (AMD EPYC).", "r²SCAN+rVV10 single points for the adatom's vibrations in the DFT code, 6 runs (109 atoms): 61 to 81 s each on one H100.", "PBEsol relaxation of a bulk metal in the DFT code (2 atoms): 9 s on 8 vCPUs (AMD EPYC).", "PBEsol relaxation of a clean slab, 2 runs (108 atoms): 100 to 880 s each on 16 vCPUs (Intel Xeon 6975P-C).", "PBEsol single point of a clean slab, with the search for lower states, in the DFT code (108 atoms): 758 s on 16 vCPUs (Intel Xeon).", "PBEsol states of a free atom in the DFT code (1 atoms): 10 s on 8 vCPUs (AMD EPYC).", "PBEsol points that settle a minimum, and its search for lower states, in the DFT code, 3 runs (109 atoms): 118 to 138 s each on one H100.", "PBEsol points that settle a saddle, and its search for lower states, in the DFT code, 3 runs (109 atoms): 82 to 89 s each on one H100.", "RPBE relaxation of a bulk metal in the DFT code (2 atoms): 8 s on 8 vCPUs (AMD EPYC).", "RPBE relaxation of a clean slab, 2 runs (108 atoms): 94 to 1,008 s each on 16 vCPUs (Intel Xeon, Intel Xeon 6975P-C).", "RPBE single point of a clean slab, with the search for lower states, in the DFT code (108 atoms): 627 s on 16 vCPUs (Intel Xeon).", "RPBE states of a free atom in the DFT code (1 atoms): 10 s on 8 vCPUs (AMD EPYC).", "RPBE points that settle a minimum, and its search for lower states, in the DFT code, 3 runs (109 atoms): 91 to 129 s each on one H100.", "RPBE points that settle a saddle, and its search for lower states, in the DFT code, 3 runs (109 atoms): 81 to 108 s each on one H100."]}